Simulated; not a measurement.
{"formula": "NiVSbO6", "space_group": "P-31c", "property": "lattice thermal conductivity", "of": {"temperature_K": 300}, "method": {"name": "harmonic phonons by finite displacements in r²SCAN+U", "program": "Our DFT code for the forces and phonopy 4.13 for the interpolation, with our own scripts for the force constants and sums", "known_error": "In our tests of r²SCAN, 11 of 136 crystals with a measured structure had an imaginary mode, and in 7 crystals whose lowest mode was at 20i to 73i cm⁻¹, VASP's lay within 9 cm⁻¹ of it."}, "notes": ["Its magnetic state has less symmetry than its space group, as has any distortion that comes with it, which can split modes, and where it makes two kinds of one named point, the softer is listed.", "The values leave out spin–orbit coupling.", "The remaining notes are on the crystal's structure and ground state.", "In our tests on oxides of divalent Mn or Ni, the gap in r²SCAN with a U was mostly too narrow, by up to 1.8 eV.", "r²SCAN+U can choose the wrong magnetic order, or give one to a crystal that really has none."], "caution": "Some of these results are doubtful; see the notes after them.", "structure": {"cell": {"a": 5.021, "c": 8.791}, "sites": [["Ni", "2b", 0, 0, 0], ["V", "2c", "1/3", "2/3", 0.25], ["Sb", "2d", "2/3", "1/3", 0.25], ["O", "12i", 0.015, 0.3604, 0.1319]], "relaxed_in": "r²SCAN+U (U = 2.4 eV on Ni and 1 eV on V)", "starting_structure": "a calculated one from the Alexandria database"}, "values": {"conductivity_W_per_m_K": null}, "ground_state": {"method": "r²SCAN+U", "program": "our DFT code", "energy_above_hull_meV_per_atom": 144, "magnetic_order": "antiferromagnetic"}, "notes_on_the_results": {"notes": ["No conductivity was calculated, since the Boltzmann equation needs every phonon to be real.", "There are imaginary modes at 1 of the 6 wavevectors that were calculated. The lowest calculated mode is 45i cm⁻¹ at Γ. It has 45% of its kinetic energy on V and 45% on Sb, and moves the atoms mostly along c. V moves furthest. So the crystal would distort at 0 K, unless zero-point motion prevents it. Heat can make such a structure stable, which harmonic phonons can't show."]}, "run_times": {"this_property": ["Our DFT code, r²SCAN+U single point, 134 runs (spin-polarised): from 29 s (36 atoms, 64 k-points) to 1.9 min (72 atoms, 32 k-points) on 16 vCPUs, summing to 2.5 h.", "Our DFT code, PBEsol+U single point (36 atoms, 24 k-points, spin-polarised): 19 s on 4 vCPUs (AMD EPYC).", "Our DFT code, PBEsol+U single point (36 atoms, 90 k-points, spin-polarised): 22 s on 16 vCPUs (AMD EPYC).", "Our DFT code, PBEsol+U relaxation (36 atoms, 24 k-points, spin-polarised, 5 steps): 18 s on 16 vCPUs (AMD EPYC).", "Our DFT code, PBEsol+U single point with band energies, 2 runs (36 atoms, 90 k-points, spin-polarised): 37 s (bands at 37 k-points) and 39 s (bands at 47 k-points) on 16 vCPUs (AMD EPYC).", "Our DFT code, PBEsol+U DFPT permittivity and Born charges with their ground state (36 atoms, 45 k-points, further k-points of its own for the field's response, spin-polarised): 3.5 min on 16 vCPUs (AMD EPYC).", "phonopy, phonon spectrum and thermal properties from given force constants (18 atoms): 9 s on 4 vCPUs (AMD EPYC).", "phonopy, phonon density of states from given force constants (18 atoms): 5 s on 4 vCPUs (AMD EPYC).", "Together these used 41 vCPU-hours."]}}